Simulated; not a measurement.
{"title": "On GaN(0001), with three Cl for every four top Ga atoms, Hacac hands one acac to one Ga atom, and leaves with one of the surface's halogen atoms", "sort": "barrier of a ligand exchange", "process": "A model of a step in thermal atomic layer etching. Materials and reagents are varied systematically, so this pair needn't be a known or workable etch.", "equation": "Cl* + Hacac → acac* + HCl", "notation": "A star marks what is bound to the surface. Each gas is the one written molecule, though some would condense or form dimers, as those of Al and Ga do strongly. acac is acetylacetonate.", "surface": "GaN(0001), with three Cl for every four top Ga atoms. The reacting atom is one of the top Ga atoms, chosen for its bonds to Cl. It starts with 3 N and 2 Cl as neighbours, of which no Cl is terminal. Only paths that hand the ligand to that atom were searched.", "series": [{"series": "On chlorides, heavier halides and chlorinated surfaces, Hacac hands one acac to a metal atom, and leaves with one of the surface's halogen atoms", "what_changes": "the surface", "here": "GaN(0001), with three Cl for every four top Ga atoms"}, {"series": "On GaN(0001), with three Cl for every four top Ga atoms, HL hands one L to one Ga atom, and leaves with one of the surface's halogen atoms", "what_changes": "the ligand L", "here": "acac"}], "method": {"slab": "The slab was cut from the bulk crystal, with 4 bilayers, and H on three in four of the back's N atoms, which fills its bands. The lowest 2 bilayers and those H are held. For this record DFT relaxed all but the 57 held atoms of the slab's 114 (Ga₄₈N₄₈H₉Cl₉), in a periodic cell of 11.01 by 11.01 Å at 120° (1.05 nm²) that is 27.5 Å high.", "dft": "Plane-wave PAW DFT, with a cutoff of 540 eV (around which the plane waves fade out), a 2×2 mesh of k-points shifted from Γ by 0.5 and 0.5 of a step, Gaussian smearing of 0.02 eV and a dipole correction. Each gas is one molecule in a box, at the same cutoff. Structures were converged on r²SCAN+rVV10's own forces, to 0.03 eV/Å unless a doubt says otherwise, by our optimiser, in which a learned potential only chooses the next point. Each energy is then a single point with a search for lower electronic states, magnetic ones included. The values in HSE06-D3(BJ), rev-vdW-DF2, RPBE and ωB97M-V are such single points on r²SCAN+rVV10's structures, and not those methods' own minima or saddles. RPBE has no dispersion term, so can put a state that dispersion binds, as it does a large adsorbed molecule, far too high.", "search": "Paths were searched with the potential PET-MAD (PET-MAD-S 1.6, learned from r²SCAN without spin), with D3(BJ) added. From 32 choices of reacting atoms it relaxed 224 poses with the bonds half made, tried to climb from 32 of them to saddles, and drove the bonds from 20 other starts, and found 21 paths, repeats included. The choices were of these sorts: H goes to a terminal Cl that isn't bonded to that Ga atom; H goes to a bridging Cl of the same Ga atom; H goes to a bridging Cl that isn't bonded to that Ga atom. 6 of the lowest paths were then tried in DFT. The record gives one that runs downhill from the gas if there is one, and otherwise the lowest, preferring those without side reactions. Each saddle has a negative curvature in DFT, and was followed down on both sides. A lower path, or another reaction altogether, may exist. Any barrier between the gas and the path's start wasn't searched for in DFT. Where a path's products lie above its saddle, it was ranked mostly by their energy in the potential. The potential also searched for deeper bound states, from about 30 starts in which the ligand had already passed. By the potential, none was deep enough for its rise to the products to exceed the path's largest.", "zero_point_terms": "They are harmonic, from the vibrations of 13 atoms at and around the reacting bonds, with all the others held. None is given for a value whose free molecule isn't wholly among those atoms.", "warnings": "The optimiser's points go through the program's interface for dynamics, which can warn of a trajectory's energy whenever the search jumps to an unrelated structure. A real change of electronic state at a given structure shows against its single point, and is then listed as a doubt."}, "known_errors": ["This sort missed our check against the temperatures at which chlorosilanes begin to exchange Cl for F on fluoride powders, which tests only an order. Over 14 cases, the path's highest point over the free reagent in r²SCAN+rVV10 put 16 of 22 like pairs (73%) in the measured order, where the mark was 75% and chance gives 50%. No other reagent or sort of surface was tested. Si(CH₃)₄, which doesn't react, lay above SiCl₄ on 5 of the 5 fluorides that have both values, where the mark was 5 of 6. No single step's measured barrier was found.", "A search with twice the effort and another seed led DFT to a highest saddle or a product over 0.1 eV lower in 8 of 28 repeated cases (by up to 1.19 eV), and to another sort of outcome in 3. On bare oxides alone, it found a lower one in 4 of 7. A finer k-mesh changed 14 cases' energies by 0.003 eV on average (0.4% of their mean size), and by at most 0.01.", "Molecules and crystals passed our check of the changes between like cases, against measured or tabulated enthalpies, which include the vibrations that these energies lack. r²SCAN+rVV10's mean errors, with their shares of the enthalpies' mean size, were 0.17 eV (5%) for 19 sublimations of halides, 0.10 eV (9%) for 13 gaseous dimers and adducts, 0.31 eV (33%) for 9 gas reactions that each exchange two to four F for Cl (half of it from InF₃ alone) and 0.33 eV (35%) for 4 reactions that form gaseous acetylacetonates. In the first two groups its values mostly lie above the enthalpies. On r²SCAN+rVV10's structures the four shares were 4, 8, 50 and 52% in HSE06-D3(BJ); 11, 10, 39 and 46% in rev-vdW-DF2; 43, 42, 41 and 53% in RPBE; 4, 5, 35 and 24% in ωB97M-V.", "Energies are electronic ones, extrapolated to no smearing, with no zero-point, thermal or entropy terms and no spin–orbit coupling. They hold for this slab and coverage, and the slab's size wasn't varied for this case."], "doubts": ["The slab is undoped, so the field of the crystal's spontaneous polarisation isn't screened by carriers.", "Some of these results are doubtful; see the notes after them."], "reacting_bonds": {"site_and_mechanism": "H goes to a terminal Cl that isn't bonded to that Ga atom", "bonds_to_form": ["O122–Ga90", "H115–Cl112"], "bonds_to_break": ["H115–O122"], "bonds_free_to_break_or_stay": ["Cl112–Ga94"]}, "outcome": "One saddle was found on the path.", "values": [{"quantity": "barrier", "definition": "The energy of the saddle less that of the adsorbed complex. The path itself starts 0.20 eV above the latter, and no barrier between those two was calculated.", "eV": {"r²SCAN+rVV10": 0.84, "HSE06-D3(BJ)": 0.92, "rev-vdW-DF2": 1.24, "RPBE": 2.67, "ωB97M-V": 0.7}, "agreement": "The slab's 4 methods with dispersion span 0.54 eV, or 64% of r²SCAN+rVV10's value.", "zero_point_term_to_add_eV": {"r²SCAN+rVV10": -0.09}}, {"quantity": "saddle's energy from the gas", "definition": "The energy of the saddle less that of the reactants apart. It's negative where the saddle lies below the gas's level.", "eV": {"r²SCAN+rVV10": 0.39, "HSE06-D3(BJ)": 0.44, "rev-vdW-DF2": 0.83, "RPBE": 2.89, "ωB97M-V": 0.2}, "agreement": "The slab's 4 methods with dispersion agree on the sign, and span 0.63 eV, or 162% of r²SCAN+rVV10's value. RPBE, without dispersion, has the same sign as r²SCAN+rVV10."}, {"quantity": "reverse barrier", "definition": "The energy of the saddle less that of the path's end.", "eV": {"r²SCAN+rVV10": 0.3, "HSE06-D3(BJ)": 0.28, "rev-vdW-DF2": 0.27, "RPBE": 0.29, "ωB97M-V": 0.19}, "agreement": "The slab's 4 methods with dispersion span 0.11 eV, or 37% of r²SCAN+rVV10's value.", "zero_point_term_to_add_eV": {"r²SCAN+rVV10": 0.01}}, {"quantity": "largest rise", "definition": "Each method's own largest rise from one state to a later one, between the reactants and the products, among the states that it calculated. In r²SCAN+rVV10 it's from the adsorbed complex to the saddle.", "eV": {"r²SCAN+rVV10": 0.84, "HSE06-D3(BJ)": 0.92, "rev-vdW-DF2": 1.24, "RPBE": 2.89, "ωB97M-V": 0.7}, "agreement": "The slab's 4 methods with dispersion span 0.54 eV, or 64% of r²SCAN+rVV10's value.", "zero_point_term_to_add_eV": {"r²SCAN+rVV10": -0.09}}, {"quantity": "adsorption energy", "definition": "The energy of the adsorbed complex less that of the reactants apart. It's negative where the gas binds, before it reacts. Only places near the reacting sites were searched.", "eV": {"r²SCAN+rVV10": -0.45, "HSE06-D3(BJ)": -0.47, "rev-vdW-DF2": -0.4, "RPBE": 0.23, "ωB97M-V": -0.5}, "agreement": "The slab's 4 methods with dispersion agree on the sign, and span 0.10 eV, or 22% of r²SCAN+rVV10's value. RPBE, without dispersion, has the opposite sign to r²SCAN+rVV10."}, {"quantity": "reaction energy", "definition": "The energy of the products apart less that of the reactants apart. It's negative where the step releases energy. The surface after was relaxed from this path's end, and may not be in its lowest form.", "eV": {"r²SCAN+rVV10": -0.11, "HSE06-D3(BJ)": -0.01, "rev-vdW-DF2": 0.15, "RPBE": 1.49, "ωB97M-V": -0.3}, "agreement": "The slab's 4 methods with dispersion disagree on the sign, and span 0.45 eV, at least twice the size of r²SCAN+rVV10's value. RPBE, without dispersion, has the opposite sign to r²SCAN+rVV10."}, {"quantity": "reaction energy before anything leaves", "definition": "The energy of the path's end less that of the reactants apart.", "eV": {"r²SCAN+rVV10": 0.09, "HSE06-D3(BJ)": 0.16, "rev-vdW-DF2": 0.56, "RPBE": 2.6, "ωB97M-V": 0.01}, "agreement": "The slab's 4 methods with dispersion agree on the sign, and span 0.55 eV. RPBE, without dispersion, has the same sign as r²SCAN+rVV10."}, {"quantity": "desorption energy of what leaves", "definition": "The energy of the products apart less that of the path's end. It includes the surface's relaxation afterwards, and no barrier to it was searched for.", "eV": {"r²SCAN+rVV10": -0.19, "HSE06-D3(BJ)": -0.17, "rev-vdW-DF2": -0.41, "RPBE": -1.11, "ωB97M-V": -0.31}, "agreement": "The slab's 4 methods with dispersion agree on the sign, and span 0.24 eV, or 126% of r²SCAN+rVV10's value. RPBE, without dispersion, has the same sign as r²SCAN+rVV10.", "zero_point_term_to_add_eV": {"r²SCAN+rVV10": -0.04}}], "rate_constants": {"about": "log₁₀ of rates in s⁻¹ over one saddle at one site, by harmonic transition-state theory. Each takes its method's energies, and r²SCAN+rVV10's quantum vibrations of the atoms that the zero-point terms cover, with those under 50 cm⁻¹ raised to that. The spread is that of the methods with dispersion. It isn't the whole error, since tunnelling, other paths, anharmonic motion and the other atoms' entropy are left out. None is given where a barrier is too low for the theory, or from a molecule that the method binds by under 3kT. They haven't been checked against measurements, and aren't rates of growth or etching.", "tables": [{"of": "From the adsorbed complex over the saddle. The molecule can desorb instead, so this doesn't rank gases by how readily they react.", "rates": [{"celsius": 150, "log10_per_second": {"r²SCAN+rVV10": 2.9, "HSE06-D3(BJ)": 2.0, "rev-vdW-DF2": -1.8, "RPBE": null, "ωB97M-V": 4.6}, "spread_in_decades": 6.4}, {"celsius": 250, "log10_per_second": {"r²SCAN+rVV10": 4.7, "HSE06-D3(BJ)": 3.9, "rev-vdW-DF2": 0.8, "RPBE": null, "ωB97M-V": 6.1}, "spread_in_decades": 5.3}, {"celsius": 350, "log10_per_second": {"r²SCAN+rVV10": 5.9, "HSE06-D3(BJ)": 5.3, "rev-vdW-DF2": 2.6, "RPBE": null, "ωB97M-V": 7.0}, "spread_in_decades": 4.4}]}]}, "states": {"about": "All of these are r²SCAN+rVV10's, unless a key names another method. An atom's number is its place in the cell, and a bonded neighbour is any atom within about 1.3 times the sum of the covalent radii, which at a saddle can be a mere contact. Energies count from the surface before the step, with any arriving gas far away. An imaginary wavenumber is from DFT's curvature along a direction that the optimiser's model gave, so its size is a lower limit. Stiff vibrations are the harmonic ones above 1300 cm⁻¹, of the atoms around the reacting bonds alone. A slab's gap and edges are those of the whole thin slab at its k-points, surface states and underside included, so they aren't the material's own. Those points omit Γ, so they can overstate even the slab's gap, and serve only to compare states. Where a molecule has no bound empty level, its LUMO is a state of its box. The dipole is the whole cell's, and is positive where its positive end is on top.", "in_order": [{"state": "the surface before the step", "is": "a minimum", "lengths_Å": {"Cl112–Ga94": 2.17}, "bonded_neighbours_Å": {"Ga90": "N74 1.95, N78 1.97, N81 1.98, Cl111 2.58, Cl107 2.64", "Ga94": "N82 1.94, N81 1.95, N84 1.97, Cl112 2.17", "Cl112": "Ga94 2.17"}, "bader_charges_e": {"Ga90": 1.68, "Ga94": 1.66, "Cl112": -0.61}, "gap_eV": {"r²SCAN+rVV10": 3.03, "HSE06-D3(BJ)": 3.75}, "band_edges_from_the_vacuum_eV": {"r²SCAN+rVV10": {"highest_filled": -7.92, "lowest_empty": -4.89}, "HSE06-D3(BJ)": {"highest_filled": -8.5, "lowest_empty": -4.75}}, "dipole_e_Å": -2.03}, {"state": "the arriving gas", "is": "a molecule of C₅H₈O₂", "lengths_Å": {"H115–O122": 1.03}, "stiff_vibrations_per_cm": [1368, 1594, 2594], "bonded_neighbours_Å": {"H115": "O122 1.03", "O122": "H115 1.03, C120 1.31"}, "bader_charges_e": {"H115": 0.64, "O122": -1.2}, "homo_lumo_gap_eV": {"r²SCAN+rVV10": 4.08, "HSE06-D3(BJ)": 4.96}}, {"state": "the adsorbed complex", "is": "a minimum off the path, the lowest that was found with the gas whole, which may lie at another site", "energy_eV": -0.45, "lengths_Å": {"H115–O122": 1.03, "H123–Cl110": 2.92, "C120–Cl111": 3.38}, "stiff_vibrations_per_cm": [1361, 1586, 2519], "bonded_neighbours_Å": {"Cl110": "Ga91 2.17", "Cl111": "Ga93 2.30, Ga90 2.54", "H115": "O122 1.03", "C120": "O122 1.31, C119 1.38, C121 1.48", "O122": "H115 1.03, C120 1.31", "H123": "C118 1.09"}, "bader_charges_e": {"Cl110": -0.6, "Cl111": -0.58, "H115": 0.64, "C120": 0.67, "O122": -1.2, "H123": 0.04, "sum over the atoms from the gas": 0.0}, "gap_eV": {"r²SCAN+rVV10": 1.58, "HSE06-D3(BJ)": 2.22}, "dipole_e_Å": -1.79}, {"state": "the path's start", "is": "a minimum", "energy_eV": -0.25, "lengths_Å": {"O122–Ga90": 2.15, "H115–Cl112": 2.78, "H115–O122": 1.02, "Cl112–Ga94": 2.15}, "other_bonds_since_the_reactants": "Ga86–O116 and Ga89–Cl106 formed, and Ga85–Cl108, Ga86–Cl106, Ga89–Cl109, Ga90–Cl107, Ga90–Cl111 and Ga92–Cl114 parted"}, {"state": "the saddle", "is": "a saddle", "energy_eV": 0.39, "lengths_Å": {"O122–Ga90": 1.91, "H115–Cl112": 1.35, "H115–O122": 1.74, "Cl112–Ga94": 2.34}, "angles_deg": {"H115–O122–Ga90": 106, "O122–H115–Cl112": 137, "Ga94–Cl112–H115": 89}, "imaginary_wavenumber_per_cm": 575, "stiff_vibrations_per_cm": [1383, 2143], "bonded_neighbours_Å": {"Ga90": "O122 1.91, N74 1.93, N78 1.95, N81 1.97", "Ga94": "N82 1.92, N84 1.92, N81 1.92, Cl112 2.34", "Cl112": "H115 1.35, Ga94 2.34", "H115": "Cl112 1.35", "O122": "C120 1.31, Ga90 1.91"}, "bader_charges_e": {"Ga90": 1.77, "Ga94": 1.66, "Cl112": -0.36, "H115": 0.41, "O122": -1.27}, "gap_eV": {"r²SCAN+rVV10": 2.15, "HSE06-D3(BJ)": 2.86}, "dipole_e_Å": -1.47, "other_bonds_since_the_reactants": "Ga86–O116 and Ga89–Cl106 formed, and Ga85–Cl108, Ga86–Cl106, Ga89–Cl109, Ga90–Cl107, Ga90–Cl111 and Ga92–Cl114 parted"}, {"state": "the path's end", "is": "a minimum", "energy_eV": 0.09, "lengths_Å": {"O122–Ga90": 1.87, "H115–Cl112": 1.47, "H115–O122": 2.63, "Cl112–Ga94": 2.29}, "stiff_vibrations_per_cm": [1439], "bonded_neighbours_Å": {"Ga90": "O122 1.87, N74 1.94, N78 1.96, N81 1.96", "Ga94": "N84 1.93, N81 1.93, N82 1.93, Cl112 2.29", "Cl112": "H115 1.47, Ga94 2.29", "H115": "Cl112 1.47, Cl110 1.62", "O122": "C120 1.29, Ga90 1.87"}, "bader_charges_e": {"Ga90": 1.78, "Ga94": 1.66, "Cl112": -0.45, "H115": 0.41, "O122": -1.28}, "gap_eV": {"r²SCAN+rVV10": 2.18, "HSE06-D3(BJ)": 2.81}, "dipole_e_Å": -1.51, "other_bonds_since_the_reactants": "Ga86–O116, Ga89–Cl106 and Cl110–H115 formed, and Ga85–Cl108, Ga86–Cl106, Ga89–Cl109, Ga90–Cl107, Ga90–Cl111 and Ga92–Cl114 parted"}, {"state": "the surface after the step", "is": "a minimum", "lengths_Å": {"O122–Ga90": 2.02}, "stiff_vibrations_per_cm": [1397], "bonded_neighbours_Å": {"Ga90": "N81 1.95, N74 1.96, N78 1.98, O122 2.02, Cl110 2.67", "Ga94": "N82 1.94, N81 1.95, N84 1.95, Cl110 2.51, Cl113 2.63", "O122": "C120 1.30, Ga90 2.02, Ga86 2.38"}, "bader_charges_e": {"Ga90": 1.75, "Ga94": 1.69, "O122": -1.28}, "gap_eV": {"r²SCAN+rVV10": 2.63, "HSE06-D3(BJ)": 3.33}, "band_edges_from_the_vacuum_eV": {"r²SCAN+rVV10": {"highest_filled": -6.42, "lowest_empty": -3.79}, "HSE06-D3(BJ)": {"highest_filled": -6.97, "lowest_empty": -3.64}}, "dipole_e_Å": -1.4, "other_bonds_since_the_reactants": "Ga85–Cl113, Ga86–O116, Ga86–O122, Ga89–Cl106, Ga90–Cl110, Ga94–Cl110, Ga94–Cl113 and Ga95–Cl109 formed, and Ga85–Cl106, Ga85–Cl108, Ga86–Cl106, Ga89–Cl109, Ga90–Cl107, Ga90–Cl111, Ga92–Cl114 and Ga95–Cl113 parted"}, {"state": "the leaving gas", "is": "a molecule of HCl", "lengths_Å": {"H115–Cl112": 1.28}, "stiff_vibrations_per_cm": [2971], "bonded_neighbours_Å": {"Cl112": "H115 1.28", "H115": "Cl112 1.28"}, "bader_charges_e": {"Cl112": -0.29, "H115": 0.29}, "homo_lumo_gap_eV": {"r²SCAN+rVV10": 7.77, "HSE06-D3(BJ)": 8.29}}]}, "structures": {"about": "Positions in Å of the reacting groups and the atoms that hold them, with the vacuum along +z. The minima and saddles are r²SCAN+rVV10's. The slab is periodic in its plane, so two bonded atoms may be printed a cell apart.", "the path's start": "N74 3.66 -0.01 14.75; N78 3.69 3.15 14.76; N81 6.43 1.59 14.77; N82 6.42 4.77 14.73; N84 9.18 3.22 14.77; Ga86 4.59 -1.59 15.42; Ga90 4.59 1.55 15.34; Ga94 7.34 3.20 15.43; Cl110 4.53 4.83 17.51; Cl112 7.27 3.16 17.58; H115 4.50 2.94 17.46; O116 4.49 -0.94 17.21; C117 4.49 -0.95 18.46; C118 4.45 -2.16 19.34; C119 4.54 0.26 19.19; C120 4.55 1.54 18.75; C121 4.57 2.65 19.74; O122 4.52 1.92 17.45; H123 3.76 -1.96 20.17; H124 5.45 -2.28 19.77; H125 4.16 -3.07 18.84; H126 4.55 0.16 20.27; H127 5.44 3.29 19.58; H128 4.59 2.25 20.75; H129 3.68 3.27 19.62", "the saddle": "N74 3.66 0.00 14.75; N78 3.70 3.14 14.75; N81 6.41 1.58 14.78; N82 6.41 4.77 14.73; N84 9.19 3.23 14.76; Ga86 4.59 -1.58 15.42; Ga90 4.57 1.55 15.47; Ga94 7.34 3.19 15.29; Cl110 4.62 4.93 17.51; Cl112 7.28 3.08 17.62; H115 5.93 3.06 17.56; O116 4.45 -1.04 17.20; C117 4.46 -0.99 18.47; C118 4.55 -2.18 19.37; C119 4.41 0.25 19.13; C120 4.51 1.51 18.61; C121 4.48 2.63 19.61; O122 4.69 1.85 17.35; H123 4.01 -1.96 20.29; H124 5.60 -2.31 19.63; H125 4.18 -3.09 18.93; H126 4.32 0.20 20.20; H127 5.40 3.21 19.60; H128 4.33 2.23 20.61; H129 3.67 3.32 19.37", "the path's end": "N74 3.66 0.00 14.75; N78 3.70 3.14 14.75; N81 6.42 1.59 14.78; N82 6.42 4.77 14.74; N84 9.19 3.23 14.76; Ga86 4.58 -1.58 15.42; Ga90 4.58 1.54 15.48; Ga94 7.34 3.18 15.33; Cl110 4.70 4.91 17.53; Cl112 7.29 3.21 17.62; H115 6.05 4.02 17.61; O116 4.45 -1.04 17.20; C117 4.47 -0.99 18.47; C118 4.54 -2.18 19.37; C119 4.46 0.24 19.12; C120 4.52 1.51 18.58; C121 4.51 2.62 19.58; O122 4.61 1.83 17.33; H123 3.99 -1.96 20.29; H124 5.59 -2.34 19.65; H125 4.16 -3.09 18.93; H126 4.42 0.20 20.20; H127 5.46 3.16 19.59; H128 4.35 2.22 20.58; H129 3.72 3.34 19.35"}, "notes_on_the_results": {"doubts": ["What leaves is still bonded at the path's end (Ga94–Cl112), yet its leaving costs little or nothing. The surface's rearrangement afterwards probably hides that cost, so the desorption energy and the largest rise may be far too low.", "By the path's start, Ga89–Cl109 parted too. The equation doesn't show that, and the energies include it.", "At the path's start Cl106 has already moved 1.1 Å, and bonded to a new metal atom. That move's saddle wasn't sought, and may be the higher one."]}, "run_times": ["search for a molecule's low forms with the learned potential OrbMol-v2, 2 runs (2 to 15 atoms): 9 to 105 s each on 8 vCPUs (AMD EPYC).", "search for the step's paths with the learned potential PET-MAD and D3(BJ) (129 atoms): 4,936 s on 16 vCPUs (Intel Xeon).", "r²SCAN+rVV10 relaxation, with the learned potential PET-MAD choosing the steps, 10 runs (114 to 129 atoms): 90 to 778 s each on 16 vCPUs (AMD EPYC, Intel Xeon).", "r²SCAN+rVV10 single point, with a search for lower electronic states, 13 runs (114 to 129 atoms): 159 to 483 s each on 16 vCPUs (AMD EPYC, AMD EPYC 9755, Intel Xeon).", "r²SCAN+rVV10 relaxation of a molecule in the DFT code, with the learned potential PET-MAD choosing the steps, 3 runs (2 to 15 atoms): 15 to 45 s each on 8 vCPUs (AMD EPYC, Intel Xeon).", "r²SCAN+rVV10 single point of a molecule in the DFT code, with a search for lower electronic states, 5 runs (2 to 15 atoms): 13 to 48 s each on 8 vCPUs (AMD EPYC).", "r²SCAN+rVV10 search for saddles and their ends in the DFT code, with the learned potential PET-MAD choosing the steps (129 atoms): 2,062 s on 16 vCPUs (AMD EPYC).", "rev-vdW-DF2 single point of a molecule in the DFT code, with a search for lower electronic states, 4 runs (2 to 15 atoms): 12 to 30 s each on 8 vCPUs (AMD EPYC).", "RPBE single point of a molecule in the DFT code, with a search for lower electronic states, 4 runs (2 to 15 atoms): 9 to 18 s each on 8 vCPUs (AMD EPYC).", "HSE06-D3(BJ) single point of a molecule in the DFT code, with a search for lower electronic states, 3 runs (2 to 15 atoms): 10 to 35 s each on 8 vCPUs (AMD EPYC).", "ωB97M-V single point of a molecule in the DFT code, with a search for lower electronic states, 3 runs (2 to 15 atoms): 28 to 82 s each on 8 vCPUs (AMD EPYC).", "rev-vdW-DF2 single point, with a search for lower electronic states, 3 runs (114 to 127 atoms): 121 to 215 s each on 16 vCPUs (Intel Xeon, Intel Xeon 6975P-C).", "RPBE single point, with a search for lower electronic states, 3 runs (114 to 127 atoms): 67 to 372 s each on 16 vCPUs (AMD EPYC, Intel Xeon).", "HSE06-D3(BJ) single point, with a search for lower electronic states, 3 runs (114 to 127 atoms): 27 to 30 s each on one H100.", "ωB97M-V single point, with a search for lower electronic states, 3 runs (114 to 127 atoms): 65 to 78 s each on one H100.", "rev-vdW-DF2 single points on 4 structures in the DFT code, with a search for lower electronic states (129 atoms): 680 s on 16 vCPUs (Intel Xeon 6975P-C).", "RPBE single points on 4 structures in the DFT code, with a search for lower electronic states (129 atoms): 450 s on 16 vCPUs (Intel Xeon).", "HSE06-D3(BJ) single points on 4 structures in the DFT code, with a search for lower electronic states (129 atoms): 101 s on one H100.", "ωB97M-V single points on 4 structures in the DFT code, with a search for lower electronic states (129 atoms): 265 s on one H100.", "r²SCAN+rVV10 force constants by finite differences in the DFT code, 5 runs (114 to 129 atoms): 1,208 to 2,116 s each on 16 vCPUs (AMD EPYC, Intel Xeon, Intel Xeon 6975P-C).", "r²SCAN+rVV10 force constants by finite differences in the DFT code, 2 runs (2 to 15 atoms): 23 to 110 s each on 8 vCPUs (AMD EPYC).", "search for bound states with the learned potential PET-MAD and D3(BJ) (129 atoms): 377 s on 16 vCPUs (AMD EPYC).", "search for low forms with the learned potential PET-MAD and D3(BJ) (127 atoms): 2,215 s on 16 vCPUs (AMD EPYC).", "r²SCAN+rVV10 relaxation of a molecule in the DFT code, with the learned potential OrbMol-v2 choosing the steps, 2 runs (2 to 15 atoms): 13 to 28 s each on 16 vCPUs (AMD EPYC).", "HSE06-D3(BJ) single point of a molecule in the DFT code, with a search for lower electronic states (15 atoms): 13 s on one H200.", "ωB97M-V single point of a molecule in the DFT code, with a search for lower electronic states (15 atoms): 21 s on one H200."]}